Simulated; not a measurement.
{"formula": "Nd2Sn2O7", "space_group": "Fd-3m", "property": "lattice thermal conductivity", "of": {"temperature_K": 600}, "method": {"name": "the phonons' Boltzmann equation with three-phonon, four-phonon and isotope scattering, and wave-like tunnelling between branches, on forces from r²SCAN", "program": "Our DFT code, phono3py 4.13 and FourPhonon 1.3, with our own scripts for the force constants", "known_error": "In our test of r²SCAN near 300 K on 7 crystals with such strongly damped phonons, it was typically a factor of 1.4 from the measured value, and mostly too low."}, "notes": ["The crystal is taken as perfectly ordered, and any mixing of its elements on one kind of site, as in a solid solution, would usually lower the conductivity, and greatly if their masses differ widely.", "The conductivity is a mean over directions, for the perfect lattice as it is at 0 K, whether or not that survives to this temperature.", "The force constants were fitted to the forces in 32 randomly displaced supercells, with Born charges found by perturbation theory in our DFT code with r²SCAN.", "The strongest bonds set the cubic forces' share, which says little of a loosely held atom.", "The carriers' medians are weighted by the heat that each mode carries, and that of the free path needn't be the product of the other two. These medians follow whichever modes still carry the heat, so more scattering can raise them.", "Branches are counted from the lowest at each wavevector.", "The phonons' mesh has 343 wavevectors, and a listed mode's share of the heat is that of all its equivalent wavevectors together. The modes nearest Γ also stand for the longer waves that the mesh misses, so their shares, and those of the lowest frequencies, depend on the mesh.", "Tunnelling between branches is in the conductivity, and is left out of the shares of the heat and of the medians.", "The 4f levels of Nd, which scatter phonons and hold heat in a real crystal, are left out.", "Wavevectors q are in the reciprocal axes of the conventional cell.", "Our tests of these vibrations against measurement had no crystal with a partly filled 4f shell in the core.", "The values leave out spin–orbit coupling.", "The remaining notes are on the crystal's structure and ground state.", "Nd is calculated as trivalent, with its 4f electrons held in the core, so their moment and levels are left out. Its PAW file is pslibrary's, regenerated with an added f projector that was set by agreement with VASP.", "The gap in r²SCAN is usually too narrow, but the 4f levels that are left out, above all Pr's and Tb's, can really lie inside a wide gap, and make the real one narrower still.", "The ground state's values with spin–orbit coupling are our DFT code's without it, plus the changes that VASP finds in r²SCAN, since our DFT code can't add it with our PAW files that hold 4f electrons in the core."], "caution": "Some of these results are doubtful; see the notes after them.", "structure": {"origin_choice": 2, "cell": {"a": 10.616}, "sites": [["Nd", "16c", 0, 0, 0], ["Sn", "16d", 0.5, 0.5, 0.5], ["O", "8a", 0.125, 0.125, 0.125], ["O", "48f", 0.4175, 0.125, 0.125]], "relaxed_in": "r²SCAN", "starting_structure": "a calculated one from the Materials Project"}, "values": {"conductivity_W_per_m_K": 3.0, "isotopically_pure_conductivity_W_per_m_K": 3.0, "conductivity_in_100_nm_grains_W_per_m_K": 2.1, "frequency_below_which_heat_is_carried_in_100_nm_grains_cm-1": {"50%": 61, "90%": 240}, "percent_of_heat_by_the_lowest_three_branches_in_100_nm_grains": 57, "lattice_thermal_diffusivity_mm2_per_s": 1.0, "isochoric_heat_capacity_MJ_per_m3_K": 2.85, "heat_carriers": {"median_free_path_nm": 42, "median_speed_km_per_s": 3.4, "median_lifetime_ps": 12, "percent_of_heat_capacity_that_carries_half_the_heat": 0.23}, "frequency_below_which_heat_is_carried_cm-1": {"50%": 52, "90%": 191}, "percent_of_heat_by_frequency_cm-1": {"0 to 50": 35, "50 to 100": 45, "100 to 150": 6, "150 to 200": 5, "200 to 250": 3, "250 to 300": 2, "over 300": 4}, "percent_of_heat_by_branch": {"1": 24, "2": 24, "3": 23, "4": 0, "5": 0, "6": 7, "7 to 66": 21}, "modes_that_carry_the_most_heat": [{"branch": 3, "at": "q = (1/7, 1/7, 1/7)", "equivalent_wavevectors": 8, "frequency_cm-1": 51, "speed_km_per_s": 6.4, "lifetime_ps": 12, "percent_of_heat": 11.9}, {"branch": 1, "at": "q = (1/7, 1/7, 1/7)", "equivalent_wavevectors": 8, "frequency_cm-1": 28, "speed_km_per_s": 3.4, "lifetime_ps": 40, "percent_of_heat": 11.4}, {"branch": 2, "at": "q = (1/7, 1/7, 1/7)", "equivalent_wavevectors": 8, "frequency_cm-1": 28, "speed_km_per_s": 3.4, "lifetime_ps": 40, "percent_of_heat": 11.4}, {"branch": 3, "at": "q = (2/7, 0, 0)", "equivalent_wavevectors": 6, "frequency_cm-1": 58, "speed_km_per_s": 6.2, "lifetime_ps": 16, "percent_of_heat": 10.5}, {"branch": 1, "at": "q = (2/7, 2/7, 0)", "equivalent_wavevectors": 12, "frequency_cm-1": 43, "speed_km_per_s": 3.0, "lifetime_ps": 16, "percent_of_heat": 4.1}, {"branch": 2, "at": "q = (3/7, 1/7, 1/7)", "equivalent_wavevectors": 24, "frequency_cm-1": 52, "speed_km_per_s": 3.1, "lifetime_ps": 7.4, "percent_of_heat": 3.7}, {"branch": 6, "at": "q = (3/7, 1/7, 1/7)", "equivalent_wavevectors": 24, "frequency_cm-1": 93, "speed_km_per_s": 5.4, "lifetime_ps": 2.4, "percent_of_heat": 3.6}, {"branch": 1, "at": "q = (3/7, 1/7, 1/7)", "equivalent_wavevectors": 24, "frequency_cm-1": 52, "speed_km_per_s": 3.0, "lifetime_ps": 6.1, "percent_of_heat": 2.8}], "heat_capacity_weighted_anharmonic_linewidth_percent_of_frequency": 5.8, "cubic_forces_at_classical_thermal_displacements_percent_of_harmonic": 20, "four_phonon_percent_of_heat_carrying_phonons_scattering": 13, "tunnelling_percent_of_conductivity": 20}, "ground_state": {"method": "r²SCAN", "program": "our DFT code", "energy_above_hull_meV_per_atom": 0, "magnetic_order_without_4f_moments": "none"}, "notes_on_the_results": {"notes": ["The conductivity would be 14% higher without four-phonon scattering, and unchanged in the relaxation-time approximation.", "Our own correction for the longest sound waves, which phono3py's mesh samples poorly, gives 18% of the conductivity.", "The grains' walls are taken to scatter every phonon. The conductivity in grains includes 0.58 W/(m K) of tunnelling, which was calculated again with the walls' scattering added to the modes' widths.", "Tunnelling isn't calculated again for the mean values without four-phonon scattering and with one isotope of each element, but is held at 0.58 W/(m K).", "By the fitted force constants, the lowest optical mode at Γ is 64 cm⁻¹, with 99% of its kinetic energy on Nd; and the lowest mode of the waves that double the cell, at L, is 67 cm⁻¹, moving the atoms mostly across the wavevector, with 100% of its kinetic energy on Nd. A mode can be low because its atoms are heavy, so these shares needn't show which atom is held most loosely.", "At 600 K its phonons are strongly damped. Heat then also shifts their frequencies, which is left out, and can change the value by a third or more.", "A separate calculation of its harmonic spectrum, by frozen waves, found no imaginary mode at its own wavevectors."]}, "run_times": {"this_property": ["Drawing of randomly displaced supercells: 1 s on 4 vCPUs (AMD EPYC).", "Our DFT code, r²SCAN single point, 24 runs: from 11 s (110 atoms, 2 k-points) to 32 s (110 atoms, 2×2×2 k-mesh) on 16 vCPUs (AMD EPYC), summing to 6.3 min.", "Our DFT code, r²SCAN single point, 12 runs: from 21 s (88 atoms, 2 k-points) to 28 s (66 atoms, 4 k-points) on 4 vCPUs (AMD EPYC), summing to 5.2 min.", "Our DFT code, r²SCAN DFPT permittivity and Born charges with their ground state (22 atoms, 3×3×3 k-mesh, 4×4×4 k-mesh for the field's response in a reduced basis): 1.8 min on 16 vCPUs (AMD EPYC).", "phono3py and FourPhonon, phonon Boltzmann transport with three-phonon scattering and randomly sampled four-phonon processes, after a fit of force constants to given forces (22 atoms, 343 three-phonon q-points): 91 s on 16 vCPUs (AMD EPYC).", "Together these used 2.9 vCPU-hours."]}}